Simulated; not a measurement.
{"formula": "Zn2Te3O8", "space_group": "C2/c", "property": "relaxed structure and ground state", "method": {"name": "r²SCAN+D4", "program": "dft", "in_general": "The crystal is relaxed with density functional theory in a plane-wave PAW code, using r²SCAN+D4, with spin. That is r²SCAN, a meta-GGA functional, with the D4 correction for dispersion forces. DFT starts from a learned potential's guess (PET-MAD or PET-OMat) where that lies near the starting structure, and from the starting structure too where the guess goes far. A few collinear magnetic orders are tried wherever a moment survives, and the relaxation keeps the starting symmetry unless such an order lowers it. All this is at 0 K, for perfectly ordered crystals, without zero-point energy, spin–orbit coupling or a Hubbard U. D4 adds an attraction between pairs of atoms, whose strength goes by their elements, their numbers of neighbours and their estimated charges, and a term for triples. For many elements the pairs' strength can change abruptly with the number of neighbours, which put steps of up to 40 meV per atom in the energies of their measured crystals as we scaled the cells. Such steps turned up with Be, Na, Mg, K, Ca, Cr, Mn, Fe, Co, Ni, Rb, Sr, Tc, Ru, Pd, In, Sn, Cs, Ba, Eu, Re, Os, Tl and Pb, though seldom with some of them. Smaller ones, of up to about 7 meV per atom, also turned up with some of the other elements, most often Mo and W."}, "structure": {"cell": {"a": 12.606, "b": 5.167, "c": 11.731, "beta": 99.57}, "sites": [["Zn", "8f", 0.2282, 0.2162, 0.344], ["Te", "4e", 0, 0.8579, 0.25], ["Te", "8f", 0.1355, 0.2029, 0.0526], ["O", "8f", 0.0815, 0.0847, 0.3552], ["O", "8f", 0.1129, 0.1097, 0.6395], ["O", "8f", 0.1959, 0.3848, 0.1873], ["O", "8f", 0.2351, 0.5176, 0.4636]], "relaxed_in": "r²SCAN+D4", "starting_structure": "a measured one from the Crystallography Open Database", "before_relaxation": {"space_group": "C2/c", "cell": {"a": 12.71, "b": 5.21, "c": 11.82, "beta": 100}, "sites": [["Zn", "8f", 0.228, 0.2112, 0.3455], ["Te", "4e", 0, 0.8615, 0.25], ["Te", "8f", 0.1368, 0.196, 0.0544], ["O", "8f", 0.0788, 0.072, 0.356], ["O", "8f", 0.112, 0.12, 0.638], ["O", "8f", 0.197, 0.376, 0.1883], ["O", "8f", 0.239, 0.5, 0.465]]}}, "values": {"volume_Å3_per_atom": 14.49, "density_g_per_cm3": 5.66, "formation_energy_eV_per_atom": -1.318, "band_gap_eV": 3.82, "least_direct_gap_eV": 3.84, "magnetic_order": "none"}, "measured": ["Measured at an unlisted temperature: a = 12.710 Å, b = 5.210 Å, c = 11.820 Å and β = 100.00° (Naturwissenschaften 53, 273, 1966; COD 1528555). The relaxed volume is 2.2% smaller. In the measured cell, the relaxed fractional coordinates put every atom within 0.11 Å of its measured place."], "notes_on_the_results": {"notes": ["Relaxed Zn₂Te₃O₈: space group C2/c, 26 atoms in the primitive cell, 14.49 Å³ per atom, 5.66 g/cm³", "Neighbours: Zn has 6 O (5 at 1.99 to 2.18 and 1 at 2.53 Å) [ZnO₆ octahedron, uneven bonds, angles 72 to 106°]. Te1 has 4 O (2 at 1.88 and 2 at 2.09 Å). Te2 has 4 O (3 at 1.89 to 1.96 and 1 at 2.28 Å). O1 has 1 Te at 1.88 Å and 1 Zn at 1.99 Å (Te–O–Zn 126°). O2 has 2 Te at 1.96 and 2.09 Å and 1 Zn at 2.18 Å. O3 has 1 Te at 1.89 Å and 2 Zn at 2.01 and 2.02 Å. O4 has 2 Te at 1.93 and 2.28 Å and 2 Zn at 2.09 and 2.53 Å. The shortest Zn–Zn distance is 3.50 Å.", "Formation energy: −1.318 eV per atom, from hcp Zn (space group P6_3/mmc), trigonal Te (space group P3_121) and O₂ molecules.", "Magnetism: no moments survive from a start with parallel spins.", "Band gap (r²SCAN+D4): 3.82 eV, indirect, from a point near k = (0.75, 0.33, −0.25) to the zone-boundary point k = (1, 0, 0). The least direct gap is 3.84 eV, at a point near k = (1, 0.14, 0). Here k is in the reciprocal axes of the conventional cell."]}, "run_times": {"this_calculation": ["r²SCAN+D4 single point (26 atoms, 24 k-points, spin-polarised): 43 s on 4 vCPUs (Intel Xeon).", "r²SCAN+D4 single point (26 atoms, 98 k-points): 8 s on 16 vCPUs (AMD EPYC).", "r²SCAN+D4 relaxation (26 atoms, 24 k-points, 9 steps): 30 s on 16 vCPUs (Intel Xeon).", "r²SCAN+D4 single point with band energies, 2 runs (26 atoms, 24 k-points): 9 s (bands at 64 k-points) and 10 s (bands at 40 k-points) on 16 vCPUs (AMD EPYC).", "Together these used 18 vCPU-minutes."]}}